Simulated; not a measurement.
{"formula": "Ba3Si4As6", "space_group": "P2_1/m", "property": "relaxed structure and formation energy", "method": {"name": "r²SCAN+rVV10", "program": "dft"}, "notes": ["A learned potential took the relaxation's first steps, and DFT finished it. No distortion of lower symmetry was looked for, except any that an order of spins or orbitals brings, so the crystal may be unstable against one.", "The hull is built from a list of measured and predicted phases of these elements, in the same method. Most of those were relaxed by a learned potential and then loosely by DFT, which in a few left the potential's cell as it was.", "A label such as Ba1 counts that element's sites, in the structure's order.", "The formation energy is relative to bcc Ba, diamond Si and grey As.", "Our list of phases has no other structure of this formula, so none was compared."], "caution": "Some of these results are doubtful; see the notes after them.", "values": {"formation_energy_eV_per_atom": -0.766, "energy_above_hull_meV_per_atom": 0, "cohesive_energy_eV_per_atom": 4.17, "band_gap_eV": 0.58, "gap_is_direct": true, "least_direct_gap_eV": 0.58, "density_g_per_cm3": 4.77, "volume_Å3_per_atom": 26.1, "magnetic_order": "none", "dimensions_of_bonding": 3, "is_polar": false, "nearest_neighbours_Å": {"Si–As": 2.35, "Ba–As": 3.22}, "neighbours": {"Ba1": "8 As (4 at 3.34, 2 at 3.47 and 2 at 3.48 Å) [BaAs₈ cube]", "Ba2": "8 As (2 at 3.33, 4 at 3.35 and 2 at 3.80 Å)", "Ba3": "8 As at 3.22 to 3.78 Å", "Si1 and Si2": "4 As at 2.35 to 2.42 Å [SiAs₄ tetrahedron]", "Si3": "2 As at 2.35 Å and 2 Si at 2.36 and 2.53 Å", "As1 and As2": "2 Si at 2.39 to 2.42 Å (108 to 109° apart) and 4 Ba (2 at 3.22 to 3.33 and 2 at 3.78 to 3.80 Å)", "As3 and As4": "2 Si at 2.35 Å (93° apart) and 4 Ba at 3.34 to 3.48 Å"}, "shortest_distances_of_other_pairs_Å": {"Ba–Ba": 3.73, "Ba–Si": 3.86}, "lowest_mixture_of_other_formulas": [{"formula": "BaSiAs2", "space_group": "C2/c", "share_of_atoms": 0.923, "formation_energy_eV_per_atom": -0.826, "structure_is_from": "Alexandria"}, {"formula": "Si", "share_of_atoms": 0.077}], "energy_above_that_mixture_meV_per_atom": -4}, "structure": {"cell": {"a": 7.801, "b": 7.439, "c": 11.857, "beta": 99.47}, "sites": [["Ba", "2e", 0.0029, 0.25, 0.0123], ["Ba", "2e", 0.4128, 0.25, 0.6491], ["Ba", "2e", 0.908, 0.25, 0.6371], ["Si", "2e", 0.3219, 0.25, 0.2979], ["Si", "2e", 0.8273, 0.25, 0.2984], ["Si", "4f", 0.4779, 0.5802, 0.9128], ["As", "2e", 0.1055, 0.25, 0.4185], ["As", "2e", 0.6035, 0.25, 0.4173], ["As", "4f", 0.2006, 0.0056, 0.8193], ["As", "4f", 0.2909, 0.5054, 0.1803]], "relaxed_in": "r²SCAN+rVV10", "before_relaxation": {"source": "a guess, made by putting other elements into another crystal's structure, and relaxing or resizing it with learned potentials", "space_group": "P2_1/m", "cell": {"a": 7.865, "b": 7.524, "c": 11.836, "beta": 99.59}, "sites": [["Ba", "2e", 0.0029, 0.25, 0.0113], ["Ba", "2e", 0.4132, 0.25, 0.6501], ["Ba", "2e", 0.9093, 0.25, 0.6397], ["Si", "2e", 0.3234, 0.25, 0.2988], ["Si", "2e", 0.8265, 0.25, 0.2985], ["Si", "4f", 0.4783, 0.5827, 0.9133], ["As", "2e", 0.105, 0.25, 0.4182], ["As", "2e", 0.6048, 0.25, 0.4182], ["As", "4f", 0.2021, 0.0032, 0.8193], ["As", "4f", 0.2926, 0.5028, 0.1808]]}}, "notes_on_the_results": {"notes": ["With a gap as narrow as this crystal's, r²SCAN+rVV10 can put the wrong valley lowest, as it does in Ge.", "Through its 8 As, Ba1 shares faces with 3 Ba, edges with 4 Ba and 2 Si, and corners with 4 Ba and 12 Si. Through its 8 As, Ba2 shares faces with 2 Ba, edges with 6 Ba and 7 Si, and corners with 6 Ba and 2 Si. Through its 8 As, Ba3 shares faces with 3 Ba, edges with 6 Ba and 5 Si, and corners with 2 Ba and 6 Si. Through their 4 As, Si1 and Si2 each share edges with 6 Ba, and corners with 4 Ba and 4 Si (Si–As–Si 93 to 109°). Through its 2 As, Si3 shares an edge with 1 Ba, and corners with 6 Ba and 2 Si (Si–As–Si 93°).", "The relaxed crystal is itself among the listed phases, one built by analogy with a form of Ba₃Si₄P₆.", "No moments survive from a start with parallel spins.", "The band gap is direct, at the zone-boundary point k = (0, 0, 0.5). Here k is in the reciprocal axes of the conventional cell.", "At its size, the gap in r²SCAN+rVV10 is typically 20 to 40% too narrow, by our tests, and can be under half the real one."], "on_the_method": {"known_error": "On compounds with a large volume per atom in our tests, it missed measured formation enthalpies by 0.06 eV per atom and volumes by 1.7% on average. Its competing phases and elements may have used any of our builds. Put on one zero, their energies agreed within 0.13 meV per atom in nine of ten, but about one magnetic run in fifty ended in another state."}}, "run_times": {"relaxation_and_ground_state": ["The learned potential PET-MAD, first guess at the structure, which DFT may not use (26 atoms): 13 s on 4 vCPUs (AMD EPYC).", "r²SCAN+rVV10 single point, 2 runs (26 atoms): 13 s (18 k-points, spin-polarised) and 13 s (60 k-points) on 16 vCPUs (AMD EPYC).", "r²SCAN+rVV10 relaxation (26 atoms, 24 k-points, 7 steps): 19 s on 16 vCPUs (AMD EPYC).", "r²SCAN+rVV10 single point with band energies, 3 runs (26 atoms, 36 k-points): from 10 s (bands at 18 k-points) to 37 s (bands at 91 k-points) on 16 vCPUs (AMD EPYC), summing to 63 s.", "Together these used 30 vCPU-minutes."]}}